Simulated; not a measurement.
{"formula": "RbK2LiPb4", "space_group": "Cmcm", "property": "Bader charges", "method": {"name": "r²SCAN, with Bader's analysis of the density", "program": "our DFT code", "known_error": "In our tests on over 100 crystals, our DFT code's and VASP's mean charges of an element differed by 0.01 e in the median, and by about 0.3 e at most, in perchlorates, where our DFT code's match a calculation with all the electrons."}, "notes": ["Sites are numbered by element in the order of the structure's list, and are given only where an element's atoms differ by 0.05 e or more.", "A Bader charge is not an oxidation state: in a salt it's usually smaller, and in an alloy it also counts how the atoms share the space.", "Our own script averages the atoms' charges, and gives any maximum of the density on a bond between two like atoms of a non-metal or metalloid to those atoms.", "The values leave out spin–orbit coupling.", "The remaining notes are on the crystal's structure and ground state.", "Without spin–orbit coupling, the gap in r²SCAN of a compound of Pb, Bi or Po can be far wider than the real one, as it is in PbTe and Bi₂Te₃."], "structure": {"cell": {"a": 7.062, "b": 16.041, "c": 10.547}, "sites": [["Rb", "4c", 0, 0.2217, 0.25], ["K", "8f", 0, 0.3873, 0.5402], ["Li", "4a", 0, 0, 0], ["Pb", "8f", 0, 0.1701, 0.6056], ["Pb", "8g", 0.2263, 0.9663, 0.25]], "relaxed_in": "r²SCAN", "starting_structure": "a calculated one, made by putting other elements into a structure from the Materials Project or the Crystallography Open Database and relaxing it with the learned potential PET-OMat"}, "values": {"mean_charges_e": {"Rb": 0.74, "K": 0.74, "Li": 0.86, "Pb": -0.77}, "charges_of_unlike_sites_e": {"Pb1": -0.74, "Pb2": -0.81}, "mean_basin_volumes_Å3": {"Rb": 34.3, "K": 25.5, "Li": 4.5, "Pb": 52.2}}, "ground_state": {"method": "r²SCAN", "program": "our DFT code", "energy_above_hull_meV_per_atom": 0, "magnetic_order": "none"}, "run_times": {"this_property": ["Our DFT code, r²SCAN single point with Bader charges (16 atoms, 72 k-points): 50 s on 4 vCPUs (Intel Xeon)."]}}